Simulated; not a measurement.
{"formula": "U2Fe3IrP4", "space_group": "P-4m2", "property": "vacancy", "of": {"defect": "P vacancy", "charge": 0}, "method": {"name": "r²SCAN supercell, relaxed in a fixed cell", "program": "dft", "known_error": "In 25 pure metals the vacancy's energy was 0.3 eV from the measured one on average and up to 1.1 eV off; no alloy or metallic compound was checked, and of magnetic compounds only two oxides, whose O vacancies were 0.3 and 0.9 eV too high."}, "notes": ["An element's sites are numbered in the order in which the structure lists them.", "The values leave out spin–orbit coupling.", "The remaining notes are on the crystal's structure and ground state.", "r²SCAN puts the magnetic metals Cr, Fe and Co too low in energy beside many of their compounds, so one that has been made can seem unstable, most of all where that element is among its competing phases.", "A partly filled 5f shell has several states in r²SCAN, and a calculation can end in one that is up to 0.1 eV per atom above the lowest, with another gap and another ranking of the magnetic orders. In our tests, r²SCAN's volumes for metals with moments on uranium ran from 4% too small to 7% too large.", "DFT can miss strong correlation in the 5f bands of uranium, so the real states at the Fermi level may be quite different.", "r²SCAN can give a metal moments that are too large, or that the real one lacks, and can choose the wrong order."], "caution": "The crystal's structure or ground state is in some doubt; see the notes after the results.", "structure": {"cell": {"a": 3.977, "c": 9.019}, "sites": [["U", "2g", 0, 0.5, 0.2639], ["Fe", "1a", 0, 0, 0], ["Fe", "2g", 0, 0.5, 0.6141], ["Ir", "1b", 0.5, 0.5, 0], ["P", "1c", 0.5, 0.5, 0.5], ["P", "1d", 0, 0, 0.5], ["P", "2g", 0, 0.5, 0.8571]], "relaxed_in": "r²SCAN", "starting_structure": "a calculated one from the Alexandria database"}, "values": {"formation_energy_with_its_atom_put_in_its_element_eV": null, "element_as": null, "change_of_net_moment_muB": null}, "ground_state": {"method": "r²SCAN", "program": "dft", "energy_above_hull_meV_per_atom": 58, "magnetic_order": "antiferromagnetic"}, "notes_on_the_results": {"notes": ["Its energy isn't settled. It changes the moments of atoms over 5.3 Å away by up to 0.8 μB, so the supercell has left the crystal's magnetic state. In a supercell of 80 atoms that repeats every 11.2 Å, the calculation gave 1.32 eV for the vacancy on P2, against black P (space group Cmce; measured enthalpies usually start from red P or else from white P, which lies higher). A lone vacancy's energy in this crystal may be very different, so nothing here counts as a value. A learned potential (PET-OMat) gave DFT its first guess.", "The remaining notes are on the crystal's structure and ground state.", "The ground state's moments on uranium are the spins alone, without the orbital moments that spin–orbit coupling brings. The real moments on uranium, and their order, may be quite different, and in many such metals they vanish.", "In its magnetic order, a distortion strains the crystal by up to 0.3%, which is averaged out in the structure that is given."]}, "run_times": {"this_property": ["The learned potential PET-OMat, relaxations of a supercell with a vacancy (79 atoms, 3 defect positions): 53 s on 16 vCPUs (Intel Xeon).", "r²SCAN relaxation in a fixed cell, 5 runs (16 k-points, spin-polarised): from 4.2 min (79 atoms, 10 steps) to 18 min (79 atoms, 11 steps) on 16 vCPUs, summing to 55 min.", "r²SCAN single point, 5 runs (spin-polarised): from 95 s (79 atoms, 16 k-points) to 34 min (79 atoms, 5×5×5 k-mesh) on 16 vCPUs, summing to 68 min.", "r²SCAN single point (20 atoms, 64 k-points, spin-polarised): 58 s on 4 vCPUs (Intel Xeon).", "Together these used 33 vCPU-hours.", "Its runs, timed or not, include those on the perfect crystal, but not any shared ones behind its element's energy."]}}